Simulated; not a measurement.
{"formula": "InPS4", "space_group": "P-42c", "property": "relaxed structure and formation energy", "method": {"name": "r²SCAN+rVV10", "program": "dft", "known_error": "On crystals of molecules or chains in our tests, it missed measured formation enthalpies by 0.07 eV per atom and volumes by 3% on average. Its competing phases and elements may have used any of our builds. Put on one zero, their energies agreed within 0.13 meV per atom in nine of ten, but about one magnetic run in fifty ended in another state."}, "notes": ["A learned potential took the relaxation's first steps, and DFT finished it. No distortion of lower symmetry was looked for, except any that an order of spins or orbitals brings, so the crystal may be unstable against one.", "The hull is built from a list of measured and predicted phases of these elements, in the same method. Most of those were relaxed by a learned potential and then loosely by DFT, which in a few left the potential's cell as it was.", "Through its 4 S, In shares edges with 2 P. Through its 4 S, P shares edges with 2 In.", "The formation energy is relative to fcc In, black P (measured enthalpies usually start from red P or else from white P, which lies higher) and orthorhombic S₈.", "The gap in r²SCAN+rVV10 is typically 20 to 30% too narrow, by our tests."], "structure": {"cell": {"a": 6.144, "c": 8.262}, "sites": [["In", "2a", 0, 0, 0.25], ["P", "2b", 0.5, 0, 0.25], ["S", "8n", 0.1942, 0.2989, 0.6104]], "relaxed_in": "r²SCAN+rVV10", "before_relaxation": {"source": "a guess, made by putting other elements into another crystal's structure, and relaxing or resizing it with learned potentials", "space_group": "P-42c", "cell": {"a": 6.119, "c": 8.877}, "sites": [["In", "2a", 0, 0, 0.25], ["P", "2b", 0.5, 0, 0.25], ["S", "8n", 0.1937, 0.3011, 0.62]]}}, "values": {"formation_energy_eV_per_atom": -0.434, "energy_above_hull_meV_per_atom": 59, "cohesive_energy_eV_per_atom": 3.52, "band_gap_eV": 2.47, "gap_is_direct": false, "least_direct_gap_eV": 2.6, "density_g_per_cm3": 2.92, "volume_Å3_per_atom": 25.99, "magnetic_order": "none", "dimensions_of_bonding": 1, "is_polar": false, "nearest_neighbours_Å": {"P–S": 2.07, "In–S": 2.48}, "neighbours": {"In": "4 S at 2.48 Å [InS₄, with angles of 84, 122 and 124°]", "P": "4 S at 2.07 Å", "S": "1 P at 2.07 Å and 1 In at 2.48 Å (P–S–In 85°)"}, "lowest_mixture_of_other_formulas": [{"formula": "In4(P2S6)3", "space_group": "P2_1/c", "share_of_atoms": 0.778, "formation_energy_eV_per_atom": -0.495, "structure_is_from": "the Materials Project"}, {"formula": "In2S3", "space_group": "I4_1/amd", "share_of_atoms": 0.139, "formation_energy_eV_per_atom": -0.772, "structure_is_from": "the Materials Project"}, {"formula": "S", "share_of_atoms": 0.083}], "energy_above_that_mixture_meV_per_atom": 59}, "measured": ["Measured on InPS4 (I-4): band gap 3.44 eV.", "Measured on InPS4 (tetragonal, I-4): density 3.16 g/cm³.", "Measured on InPS4 (I-4): volume 23.87 Å³/atom (diffraction)."], "notes_on_the_results": {"notes": ["The strongest bonds, judged by their lengths, form chains, and the shortest contact between those is S–S at 3.59 Å.", "Another structure of this formula, a measured one (COD 2106498) in space group I-4, lies 58 meV per atom below the crystal. That structure has a formation energy of −0.492 eV per atom and 24.1 Å³ per atom, and is listed with 6 atoms in its primitive cell. On its own mesh of k-points, that structure's gap is 2.9 eV in r²SCAN+rVV10.", "No moments survive from a start with parallel spins.", "The band gap is indirect, from M to Γ. The least direct gap lies at M."]}, "run_times": {"relaxation_and_ground_state": ["The learned potential PET-MAD, first guess at the structure, which DFT may not use (12 atoms): 28 s on 4 vCPUs (AMD EPYC).", "r²SCAN+rVV10 single point (12 atoms, 36 k-points, spin-polarised): 19 s on 4 vCPUs (Intel Xeon).", "r²SCAN+rVV10 relaxation (12 atoms, 36 k-points, 7 steps): 30 s on 4 vCPUs (Intel Xeon).", "r²SCAN+rVV10 relaxation (12 atoms, 150 k-points, 2 steps): 7 s on 16 vCPUs (Intel Xeon).", "r²SCAN+rVV10 single point with band energies (12 atoms, 36 k-points, bands at 65 k-points): 5 s on 16 vCPUs (AMD EPYC).", "r²SCAN+rVV10 single point with band energies, 2 runs (12 atoms, 36 k-points, bands at 23 k-points): 22 to 23 s each on 4 vCPUs (Intel Xeon).", "Together these used 11 vCPU-minutes."]}}